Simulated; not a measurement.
{"formula": "Y11Cu4Zn9", "space_group": "Cmmm", "property": "electric field gradients and quadrupole couplings", "method": {"name": "r²SCAN", "program": "dft", "known_error": "In our tests on 74 crystals, 83 quadrupole couplings of various elements lay typically 10% from the measured ones, and within 25% four times in five, though small ones can be far off."}, "notes": ["The gradients are for atoms at rest. Vzz is the tensor's principal value of largest size. A coupling is the size of eQVzz/h, for the isotope's tabulated quadrupole moment Q (Stone, IAEA, INDC(NDS)-0833, 2021). A site's number counts its element's sites in the structure's order."], "structure": {"cell": {"a": 13.854, "b": 20.821, "c": 3.575}, "sites": [["Y", "2a", 0, 0, 0], ["Y", "4g", 0.2929, 0, 0], ["Y", "4i", 0, 0.1691, 0], ["Y", "4i", 0, 0.3674, 0], ["Y", "8p", 0.2414, 0.171, 0], ["Cu", "8q", 0.1499, 0.4013, 0.5], ["Zn", "2c", 0.5, 0, 0.5], ["Zn", "8q", 0.1023, 0.2667, 0.5], ["Zn", "8q", 0.1434, 0.0712, 0.5]], "relaxed_in": "r²SCAN", "starting_structure": "a calculated one from the Alexandria database"}, "values": {"sites": {"Y1": {"Vzz_1e21_V_per_m2": 6.44, "asymmetry": 0.13}, "Y2": {"Vzz_1e21_V_per_m2": -4.33, "asymmetry": 0.14}, "Y3": {"Vzz_1e21_V_per_m2": 4.35, "asymmetry": 0.05}, "Y4": {"Vzz_1e21_V_per_m2": -3.21, "asymmetry": 0.68}, "Y5": {"Vzz_1e21_V_per_m2": 2.45, "asymmetry": 0.21}, "Cu": {"Vzz_1e21_V_per_m2": 4.44, "asymmetry": 0.42, "Vzz_axis": "along c", "isotope": "63Cu", "quadrupole_coupling_size_MHz": 23.6, "highest_NQR_line_MHz": 12.1}, "Zn1": {"Vzz_1e21_V_per_m2": 5.5, "asymmetry": 0.07, "isotope": "67Zn", "quadrupole_coupling_size_MHz": 16.2, "highest_NQR_line_MHz": 4.86}, "Zn2": {"Vzz_1e21_V_per_m2": 3.24, "asymmetry": 0.49, "isotope": "67Zn", "quadrupole_coupling_size_MHz": 9.56, "highest_NQR_line_MHz": 2.75}, "Zn3": {"Vzz_1e21_V_per_m2": 2.06, "asymmetry": 0.54, "isotope": "67Zn", "quadrupole_coupling_size_MHz": 6.07, "highest_NQR_line_MHz": 1.73}}}, "ground_state": {"method": "r²SCAN", "program": "dft", "energy_above_hull_meV_per_atom": 36, "magnetic_order": "none"}, "notes_on_the_results": {"notes": ["By Löwdin's projections, Cu's d orbitals hold 9.68 electrons, and dxy + dx²−y² − (dxz + dyz)/2 − dz² is +0.01, with z along the axis of Vzz. These counts move charge from anions to cations, so they compare only between sites with like neighbours, and to about 0.03 electron. A positive imbalance makes Vzz more positive, but uneven p orbitals, which aren't counted, often outweigh it.", "At Y1, Y2, Y3, Y4, Y5, Zn1, Zn2 and Zn3, a coarser mesh of k-points may change the gradient by up to a quarter, or by 0.04 × 10²¹ V/m² where it is small."]}, "run_times": {"this_property": ["r²SCAN single point with electric field gradients, 2 runs (24 atoms): 56 s (168 k-points) and 90 s (360 k-points) on 16 vCPUs (Intel Xeon).", "r²SCAN single point (24 atoms, 168 k-points): 65 s on 16 vCPUs (Intel Xeon).", "Together these used 56 vCPU-minutes."]}}